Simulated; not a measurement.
{"material": "amorphous Hf₆₀Ti₂₇La₁₃ oxide", "family": "amorphous high-κ oxides", "design": {"base": "Hf", "second": "Ti", "second_percent": 27, "third": "La", "third_percent": 13, "fourth": null, "fourth_percent": 0, "nitrogen": 0}, "nominal_atomic_percent": {"Hf": 20.44, "La": 4.43, "O": 65.93, "Ti": 9.2}, "method": "One cell of this glass, which learned potentials quenched from the melt and DFT then relaxed. One cell's values scatter about the glass's. Springs kept the hot anions from pairing. So fast a quench leaves more disorder than a real glass has, and the composition may really crystallise or unmix. VASP then calculated the cells in r²SCAN+rVV10 at one k-point, without spin. A cell counts as relaxed if no force is over 0.15 eV/Å. A learned potential proposes how the ions follow a strain or a field, and directions in which it slides are pinned. That can leave one cell's modulus a fifth too high. The moduli are Voigt's averages, an upper bound. Neighbours are counted within 1.32 times the cation's usual distance to its three nearest anions, and their means are over the cations. The mean bond length averages each kind of bond's median. The formation energy is from the elements' crystals and molecules, whose runs had their own cutoff and k-meshes, with no correction. The electrons' responses are plain r²SCAN's. The spectrum is of independent electrons on a finer mesh, with the empty bands raised by HSE06's shift. Tauc's line is fitted where α is 30,000 to 200,000 per cm, and no gap is given where it ends well below the cells' lowest transitions. The index is at 633 nm, from ε∞ in a finite field, with that spectrum's dispersion.", "check_against_measurements": {"summary": "Against measurements on dense films and bulk glasses of oxides and oxynitrides, this method's mean error, and its root-mean-square error in a change, were: density 1% low and 5% (45 cases); Young's modulus 18% low and 21% (29 cases); index 1% high and 3% (34 cases); dielectric constant κ 3% low and 37% (76 cases); Tauc gap 13% low and 23% (31 cases, and 1 with no value). Over amorphous materials of all sorts, they were 1% high and 2% for 50 bond lengths, and 1% high and 13% for 53 coordination numbers. No formation energy or thermal conductivity was compared.", "properties": {"density": {"bar": "met", "least_change_taken_as_resolved": "12%"}, "Young's modulus": {"bar": "missed, with an error in a change of 21% (23% among films), against a bar of 11% and 64% for predicting no change", "least_change_taken_as_resolved": "26%"}, "refractive index": {"bar": "missed, with an error in a change of 4.1% among films, against a bar of 3.5% and 19% for predicting no change", "least_change_taken_as_resolved": "7%"}, "dielectric constant κ": {"bar": "missed, with an error in a change of 37% (45% among films), against a bar of 15% and 90% for predicting no change", "least_change_taken_as_resolved": "57%"}, "Tauc gap": {"bar": "missed, with an error in a change of 23%, against a bar of 9% and 39% for predicting no change", "least_change_taken_as_resolved": "26%"}, "mean bond length": {"bar": "missed, with an error in a change of 2.7% among films, against a bar of 2% and 22% for predicting no change", "least_change_taken_as_resolved": "4%"}, "mean coordination number": {"bar": "missed, with an error in a change of 13% (15% among films), against a bar of 10% and 69% for predicting no change", "least_change_taken_as_resolved": "17%"}}}, "atoms_in_the_cell": {"Hf": 20, "La": 4, "O": 64, "Ti": 9}, "density_g_per_cm3": 7.567, "youngs_modulus_gpa": 126.525, "mean_coordination": 6.242, "mean_bond_length_angstrom": 2.138, "formation_energy_ev_per_atom": -3.627, "bulk_modulus_gpa": 107.234, "shear_modulus_gpa": 48.538, "failures": [], "structure_from_the_learned_potential": {"cubic_cell_side_angstrom": 10.732, "positions_angstrom": {"Hf": [[9.032, 2.248, 6.274], [4.184, 10.428, 0.153], [1.636, 3.91, 1.023], [1.122, 7.438, 1.531], [4.082, 6.133, 6.154], [1.29, 7.772, 6.406], [3.668, 10.581, 7.208], [6.475, 8.136, 6.813], [6.673, 0.466, 5.394], [5.108, 2.474, 1.388], [4.546, 5.51, 9.365], [1.288, 5.817, 9.226], [6.892, 0.328, 9.247], [1.375, 0.26, 1.434], [9.242, 5.75, 1.379], [4.437, 2.715, 4.963], [6.117, 7.75, 1.762], [10.579, 4.974, 4.207], [6.303, 3.371, 7.466], [9.433, 5.814, 7.128]], "La": [[6.948, 5.114, 4.174], [3.974, 9.53, 3.654], [9.253, 2.104, 2.446], [8.882, 8.484, 3.778]], "O": [[7.917, 9.231, 5.842], [9.849, 7.728, 0.935], [7.473, 8.443, 0.32], [8.466, 0.857, 4.567], [10.217, 9.64, 8.336], [7.039, 2.552, 5.614], [10.598, 6.646, 3.004], [5.889, 0.686, 0.438], [2.405, 6.021, 2.173], [7.808, 6.769, 2.53], [2.909, 5.237, 10.445], [9.128, 10.254, 2.19], [0.139, 9.901, 0.155], [7.863, 0.572, 7.277], [3.345, 0.55, 1.869], [2.528, 10.566, 5.362], [6.869, 9.011, 8.681], [5.28, 3.535, 3.292], [8.887, 4.433, 2.953], [3.733, 1.957, 10.504], [5.495, 6.964, 10.47], [3.309, 3.46, 1.949], [5.128, 6.933, 7.854], [6.907, 2.409, 9.197], [4.304, 3.663, 8.331], [0.715, 0.921, 3.275], [1.627, 7.682, 10.234], [0.584, 5.909, 5.888], [5.182, 6.222, 2.708], [6.491, 4.904, 8.837], [10.512, 8.826, 5.656], [1.489, 3.514, 9.498], [8.902, 6.024, 5.157], [8.287, 4.086, 7.03], [5.065, 1.569, 6.673], [2.795, 5.943, 7.82], [2.289, 10.399, 10.184], [10.277, 3.128, 5.046], [7.981, 6.97, 7.812], [2.488, 2.467, 5.022], [5.177, 0.97, 4.087], [7.896, 5.814, 10.638], [6.375, 9.003, 3.278], [4.795, 10.53, 8.901], [4.442, 8.856, 1.333], [3.005, 7.644, 5.365], [5.368, 4.157, 0.241], [0.571, 2.076, 0.651], [10.317, 4.756, 8.647], [1.677, 9.136, 2.358], [5.824, 6.909, 5.368], [9.11, 3.624, 0.16], [0.617, 3.893, 2.685], [0.246, 7.182, 8.076], [9.779, 2.148, 8.263], [10.579, 0.731, 6.222], [7.103, 2.84, 1.359], [8.485, 0.207, 10.313], [2.507, 1.361, 7.794], [5.249, 9.684, 6.138], [2.231, 9.139, 7.762], [3.349, 4.926, 4.605], [5.268, 4.368, 6.022], [0.389, 5.499, 0.428]], "Ti": [[3.786, 5.069, 2.876], [7.183, 3.89, 10.446], [3.026, 2.561, 8.989], [9.089, 9.537, 0.584], [9.522, 10.041, 6.778], [1.096, 9.226, 9.333], [1.284, 1.144, 4.995], [7.07, 7.284, 9.607], [10.332, 3.067, 9.584]]}}, "structure_relaxed_by_dft": {"cubic_cell_side_angstrom": 10.699, "positions_angstrom": {"Hf": [[8.988, 2.241, 6.238], [4.177, 10.392, 0.142], [1.637, 3.891, 1.007], [1.119, 7.408, 1.51], [4.077, 6.115, 6.13], [1.31, 7.727, 6.4], [3.647, 10.566, 7.176], [6.452, 8.128, 6.792], [6.643, 0.456, 5.338], [5.085, 2.452, 1.401], [4.532, 5.504, 9.34], [1.274, 5.783, 9.193], [6.878, 0.335, 9.214], [1.376, 0.243, 1.431], [9.226, 5.698, 1.393], [4.406, 2.72, 4.942], [6.109, 7.737, 1.767], [10.556, 4.941, 4.209], [6.277, 3.356, 7.442], [9.403, 5.804, 7.11]], "La": [[6.925, 5.086, 4.174], [3.95, 9.503, 3.646], [9.24, 2.079, 2.439], [8.884, 8.438, 3.762]], "O": [[7.896, 9.21, 5.817], [9.815, 7.694, 0.948], [7.448, 8.43, 0.326], [8.435, 0.883, 4.517], [10.177, 9.614, 8.337], [6.999, 2.547, 5.579], [10.577, 6.595, 2.988], [5.886, 0.678, 0.43], [2.385, 5.97, 2.138], [7.784, 6.735, 2.527], [2.895, 5.201, 10.406], [9.141, 10.223, 2.173], [0.156, 9.843, 0.16], [7.816, 0.586, 7.236], [3.349, 0.56, 1.848], [2.504, 10.551, 5.351], [6.861, 8.993, 8.661], [5.265, 3.54, 3.278], [8.857, 4.399, 2.983], [3.73, 1.952, 10.464], [5.485, 6.943, 10.457], [3.295, 3.434, 1.953], [5.109, 6.932, 7.846], [6.882, 2.412, 9.171], [4.295, 3.666, 8.305], [0.728, 0.921, 3.268], [1.639, 7.64, 10.195], [0.596, 5.864, 5.894], [5.155, 6.224, 2.711], [6.48, 4.909, 8.805], [10.489, 8.771, 5.659], [1.464, 3.511, 9.475], [8.901, 6.026, 5.138], [8.249, 4.085, 6.973], [5.025, 1.578, 6.638], [2.778, 5.948, 7.778], [2.288, 10.358, 10.151], [10.299, 3.078, 5.036], [7.955, 6.961, 7.792], [2.461, 2.485, 5.019], [5.137, 0.981, 4.05], [7.862, 5.8, 10.631], [6.379, 9.009, 3.281], [4.789, 10.506, 8.859], [4.427, 8.822, 1.333], [3.004, 7.624, 5.325], [5.337, 4.144, 0.234], [0.578, 2.04, 0.641], [10.259, 4.734, 8.628], [1.686, 9.098, 2.367], [5.817, 6.886, 5.359], [9.087, 3.625, 0.176], [0.583, 3.873, 2.648], [0.23, 7.161, 8.066], [9.73, 2.144, 8.221], [10.517, 0.706, 6.198], [7.073, 2.848, 1.361], [8.484, 0.227, 10.279], [2.477, 1.364, 7.779], [5.226, 9.664, 6.111], [2.24, 9.102, 7.739], [3.326, 4.916, 4.589], [5.239, 4.36, 6.006], [0.388, 5.491, 0.421]], "Ti": [[3.776, 5.055, 2.864], [7.15, 3.887, 10.425], [3.01, 2.57, 8.961], [9.065, 9.504, 0.57], [9.493, 9.989, 6.768], [1.096, 9.184, 9.303], [1.256, 1.169, 4.985], [7.049, 7.258, 9.573], [10.283, 3.038, 9.559]]}}, "run_times": ["melt and quench on the learned potential PET-MAD-S 1.6 (with VASP's single points, to correct its pressure), 6 runs (97 to 102 atoms): 7,197 to 10,166 s each on 4 vCPUs (AMD EPYC).", "r²SCAN+rVV10 relaxation in VASP, 6 runs (97 to 102 atoms): 293 to 1,806 s each on 16 vCPUs (AMD EPYC, Intel Xeon).", "r²SCAN response to a field in VASP, 4 runs (97 to 102 atoms): 2,634 to 3,010 s each on 16 vCPUs (AMD EPYC).", "r²SCAN response to a field in VASP (again, by damped steps, as the Born charges had missed their sum rule) (97 atoms): 4,346 s on 16 vCPUs (AMD EPYC).", "r²SCAN+rVV10 force constants in VASP, 4 runs (97 to 102 atoms): 1,022 to 2,022 s each on 16 vCPUs (AMD EPYC, Intel Xeon).", "r²SCAN+rVV10 elastic constants in VASP, 6 runs (97 to 102 atoms): 1,133 to 2,072 s each on 16 vCPUs (AMD EPYC, Intel Xeon).", "HSE06 levels in VASP, 4 runs (97 to 102 atoms): 352 to 574 s each on 16 vCPUs (AMD EPYC).", "r²SCAN optical spectrum in VASP, 4 runs (97 to 102 atoms): 882 to 1,296 s each on 16 vCPUs (AMD EPYC, Intel Xeon)."]}